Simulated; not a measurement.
{"material": "amorphous SiO₂/largely crystalline HfO₂ with an oxide layer of 75% Lu and 25% Dy", "family": "dipole layers between amorphous silica and largely crystalline hafnia", "design": {"dopant": "Dy", "codopant": "Lu", "share": 75}, "added_cations_1e14_per_cm2": {"Dy": 1.81, "Lu": 5.44}, "method": "Learned potentials made this structure. NEP89 quenched the two films, and PET-MAD relaxed them, and then, with every mass set to 25 u, melted the middle of the stack at 5000 K, held it at 3200 K for 4.5 ps, cooled it to 1400 K in 9 ps and then to 100 K, and relaxed it. r²SCAN in our DFT code at 500 eV (PAW, Γ point, dipole correction) then relaxed it for up to 12 steps, towards 0.12 eV/Å. Atoms tagged 0 stayed where the potentials put them, and those tagged 2 moved as one body. The undoped stacks' and crystalline oxides' values were calculated beforehand in our DFT code, with the same PAW files. A threshold shift is the vacuum step of a blank, which is the same stack with a layer of HfO₂, less this stack's. The learned potential is poor for open 4f shells, so it melted Y in place of Dy, and only the DFT relaxation tells the two apart. There Dy is trivalent, with its 4f electrons held in the core, so their levels are left out of the gap.", "check_against_measurements": "This method missed its check: for six elements, differences between mean shifts were 0.32 V off, where 0.25 was allowed and predicting no change gives 0.44. That supports a large change's direction, and not its size. The other quantities are unchecked. Measured with Dy alone, in other stacks: about −0.25 V from a 1 nm cap, of which an unknown share reached the interface (Van Elshocht et al., Journal of Vacuum Science and Technology B 27, 209, 2009). No measured shift was compared for Lu.", "limits": "There is no silicon channel, gate metal or fixed charge, and the layer was put at the interface by hand. The potentials have no explicit long-range electrostatics. PET-MAD's energies favour large dipoles more than r²SCAN's do, so it probably exaggerates differences between layers. The slab's free faces can set its gap. The melt's height is fixed by an assumed volume for each oxide, which the added thickness mostly repeats.", "note": "This is one small glass. Its step scatters from glass to glass by 0.6 to 1.2 V, depending on the layer, so only the mean of many is a prediction. A state's shares are as our DFT code divides it among the atoms, and another division would give other shares.", "caution": "Some of these results are doubtful; see the notes after them.", "zero_of_the_shifts": "The blank only adds HfO₂ to HfO₂, which should shift nothing, yet its vacuum step lies 0.26 ± 0.05 V from that of the stack with no layer, for an unknown cause. So the zero of these shifts is unsure by about that much, and those from the blank were mostly more negative than the measured ones.", "threshold_shift_of_all_cells_V": {"mean": -0.384, "standard_error": 0.072, "cells": 127, "mean_from_the_stack_with_no_layer": -0.117}, "r2SCAN": {"vacuum_step_hafnia_less_silica_eV": -1.629, "slab_gap_eV": 4.229, "highest_filled_state_shares": {"Si": 0.01, "O": 0.91, "Hf": 0.02, "Lu": 0.06, "Dy": 0.01}, "lowest_empty_state_shares": {"Si": 0.0, "O": 0.39, "Hf": 0.61, "Lu": 0.0, "Dy": 0.0}, "threshold_shift_V": 0.102, "largest_force_left_eV_per_angstrom": 0.24, "dopants": {"Dy": {"effective_coordination_number": 5.23, "oxygen_bond_angstrom": 2.263, "share_of_its_oxygens_on_Si": 0.55, "share_of_its_oxygens_on_Hf": 0.55}, "Lu": {"effective_coordination_number": 5.4, "oxygen_bond_angstrom": 2.221, "share_of_its_oxygens_on_Si": 0.52, "share_of_its_oxygens_on_Hf": 0.56}}, "Si_O_Si_bridges": 40, "oxygens_on_one_Si": 16, "O_O_bonds": 0}, "structure_from_the_learned_potentials": {"cell_angstrom": [10.5, 10.5, 29.0], "elements": "Si Si O O Si O Si O Si Si O O O O O O Si O O Si O O Si O O O O O Si O O O O Si O O Si Si O O Si O Si Si O O Si Si O O O O O O Si O O O O O O O Si O O Si O Si Si O O Si O O O Hf Hf O Hf Hf O Hf Hf O O O O O O Hf O O O O O O O O O Hf Hf O O O Hf Hf O O O Hf O O O O Hf O Hf O O Hf Hf O Hf Hf Hf Hf O O O O O Hf O Hf O O O O O Hf O O O Hf Lu O O O O O Lu O O O Lu O O O Lu Dy O Lu Dy Lu", "tags": "10101111000111100010000110110000000110011110001110101001110001100001000111221222111212212211122122212112111212222121112212112121112222112121112211111111111111111111", "positions_angstrom": [[7.812, 3.446, 12.61], [3.743, 7.962, 6.197], [0.552, 5.648, 12.008], [6.683, 7.696, 8.092], [10.041, 4.998, 10.89], [1.292, 7.85, 9.542], [5.721, 9.842, 12.179], [2.721, 5.635, 9.257], [7.82, 4.75, 7.25], [2.595, 2.684, 7.527], [5.491, 1.182, 6.364], [2.741, 0.688, 14.929], [4.613, 6.554, 12.542], [6.416, 0.454, 13.155], [5.986, 10.046, 10.564], [7.615, 5.301, 8.769], [2.109, 6.927, 8.507], [10.08, 1.79, 8.363], [6.291, 6.765, 10.516], [6.416, 6.373, 8.977], [4.412, 10.348, 8.326], [3.906, 3.559, 7.846], [4.159, 0.345, 6.789], [8.246, 3.724, 18.07], [7.068, 6.118, 13.057], [9.396, 4.462, 7.087], [4.17, 9.574, 12.384], [4.474, 1.566, 10.67], [6.806, 7.455, 6.48], [1.114, 6.364, 7.375], [6.284, 1.548, 8.86], [2.072, 2.208, 8.963], [2.573, 7.153, 5.345], [4.028, 4.717, 8.967], [5.128, 5.672, 8.314], [0.208, 3.797, 10.025], [10.12, 7.834, 9.603], [6.64, 1.864, 7.295], [7.368, 5.939, 6.225], [4.014, 3.162, 12.842], [7.852, 0.879, 13.814], [8.782, 4.369, 11.697], [0.643, 5.619, 13.637], [9.496, 8.738, 6.552], [3.752, 9.564, 5.897], [1.523, 3.654, 6.853], [2.181, 9.695, 14.922], [0.555, 2.239, 9.618], [4.436, 4.144, 10.395], [0.493, 5.216, 5.157], [6.356, 3.316, 11.828], [6.892, 3.44, 7.018], [6.564, 8.49, 12.548], [9.544, 8.254, 8.114], [1.056, 6.641, 5.783], [9.721, 6.287, 9.947], [9.746, 8.834, 10.781], [0.449, 1.276, 10.883], [3.296, 7.754, 7.762], [2.926, 1.389, 6.636], [8.011, 1.134, 6.897], [1.38, 9.419, 13.468], [4.795, 2.963, 11.442], [10.473, 7.84, 5.6], [5.292, 7.533, 5.865], [9.605, 1.288, 6.869], [10.063, 10.273, 6.487], [5.224, 0.581, 9.59], [0.107, 3.94, 6.149], [7.954, 8.522, 6.01], [10.096, 2.412, 5.761], [6.128, 6.987, 12.104], [9.019, 10.203, 13.811], [8.206, 0.473, 18.034], [1.846, 3.932, 22.026], [8.565, 0.43, 23.408], [7.009, 9.228, 18.132], [4.564, 7.436, 21.832], [3.318, 0.433, 23.417], [5.979, 2.182, 22.307], [5.612, 0.235, 18.083], [1.585, 9.4, 18.336], [1.393, 2.279, 18.167], [9.816, 3.935, 21.821], [5.657, 4.01, 18.083], [9.815, 0.433, 21.825], [4.614, 2.186, 23.784], [5.714, 9.141, 20.148], [4.564, 0.436, 21.829], [0.732, 5.683, 22.307], [3.77, 4.411, 15.274], [3.496, 6.772, 17.752], [7.941, 8.788, 16.399], [9.813, 7.434, 21.822], [1.845, 7.434, 22.027], [0.723, 7.5, 18.361], [9.863, 2.185, 23.782], [7.423, 9.184, 23.831], [7.422, 5.678, 23.836], [3.418, 6.354, 15.734], [5.979, 9.183, 22.309], [0.696, 4.068, 14.159], [0.286, 4.13, 18.245], [2.172, 2.183, 23.843], [9.794, 7.414, 19.778], [9.439, 0.468, 19.731], [5.802, 5.639, 20.14], [2.173, 9.183, 23.842], [0.474, 9.313, 20.157], [3.317, 7.433, 23.419], [7.094, 0.432, 22.016], [4.564, 3.94, 21.832], [1.844, 0.433, 22.029], [1.558, 5.563, 16.522], [0.732, 2.182, 22.311], [2.821, 3.664, 18.611], [7.071, 5.487, 18.074], [5.517, 6.369, 15.393], [9.864, 9.179, 23.782], [8.568, 7.429, 23.408], [9.438, 3.905, 19.721], [7.421, 2.18, 23.83], [4.406, 0.217, 19.668], [4.553, 7.319, 19.567], [0.731, 9.182, 22.31], [1.815, 5.636, 18.521], [7.095, 3.933, 22.017], [8.287, 2.136, 20.043], [3.259, 5.769, 20.023], [7.853, 1.302, 15.371], [7.091, 7.43, 22.024], [3.317, 3.932, 23.418], [9.863, 5.68, 23.779], [8.567, 3.93, 23.406], [0.371, 2.198, 20.06], [0.201, 0.437, 18.129], [4.614, 5.683, 23.793], [2.736, 0.763, 18.616], [2.171, 5.683, 23.838], [4.463, 4.077, 19.714], [3.26, 8.94, 19.412], [8.282, 5.812, 16.569], [4.616, 9.185, 23.788], [5.977, 5.68, 22.315], [2.975, 7.945, 12.8], [0.468, 5.679, 20.224], [5.319, 2.143, 20.052], [9.876, 6.221, 14.476], [8.485, 8.974, 19.532], [8.496, 5.858, 19.518], [10.359, 10.236, 12.12], [1.21, 9.481, 16.268], [6.145, 7.374, 18.2], [2.081, 6.331, 13.962], [5.448, 4.737, 13.9], [3.244, 8.408, 14.958], [0.878, 2.497, 16.297], [8.493, 1.951, 12.731], [6.859, 2.138, 18.347], [2.492, 2.813, 14.541], [7.413, 3.866, 14.113], [7.726, 6.989, 14.944], [9.392, 10.468, 16.133], [10.161, 4.528, 16.081]]}, "structure_after_r2SCAN": {"cell_angstrom": [10.5, 10.5, 29.0], "elements": "Si Si O O Si O Si O Si Si O O O O O O Si O O Si O O Si O O O O O Si O O O O Si O O Si Si O O Si O Si Si O O Si Si O O O O O O Si O O O O O O O Si O O Si O Si Si O O Si O O O Hf Hf O Hf Hf O Hf Hf O O O O O O Hf O O O O O O O O O Hf Hf O O O Hf Hf O O O Hf O O O O Hf O Hf O O Hf Hf O Hf Hf Hf Hf O O O O O Hf O Hf O O O O O Hf O O O Hf Lu O O O O O Lu O O O Lu O O O Lu Dy O Lu Dy Lu", "tags": "10101111000111100010000110110000000110011110001110101001110001100001000111221222111212212211122122212112111212222121112212112121112222112121112211111111111111111111", "positions_angstrom": [[7.84, 3.34, 12.487], [3.743, 7.962, 6.197], [0.486, 5.566, 11.784], [6.683, 7.696, 8.092], [9.95, 4.958, 10.691], [1.275, 7.805, 9.583], [5.559, 9.647, 12.015], [2.736, 5.649, 9.282], [7.82, 4.75, 7.25], [2.595, 2.684, 7.527], [5.491, 1.182, 6.364], [2.542, 0.541, 14.677], [4.455, 6.372, 12.588], [6.125, 0.335, 12.977], [6.016, 9.923, 10.461], [7.615, 5.301, 8.769], [2.109, 6.927, 8.507], [10.08, 1.79, 8.363], [6.147, 6.731, 10.504], [6.416, 6.373, 8.977], [4.412, 10.348, 8.326], [3.906, 3.559, 7.846], [4.159, 0.345, 6.789], [7.796, 3.548, 17.371], [6.917, 5.926, 12.958], [9.396, 4.462, 7.087], [4.011, 9.294, 12.021], [4.492, 1.463, 10.655], [6.806, 7.455, 6.48], [1.114, 6.364, 7.375], [6.284, 1.548, 8.86], [2.072, 2.208, 8.963], [2.573, 7.153, 5.345], [4.028, 4.717, 8.967], [5.128, 5.672, 8.314], [0.182, 3.842, 9.804], [10.092, 7.824, 9.579], [6.64, 1.864, 7.295], [7.368, 5.939, 6.225], [3.876, 3.023, 12.746], [7.581, 0.724, 13.578], [8.716, 4.227, 11.469], [0.479, 5.407, 13.398], [9.496, 8.738, 6.552], [3.752, 9.564, 5.897], [1.523, 3.654, 6.853], [1.984, 9.536, 14.659], [0.556, 2.27, 9.576], [4.455, 4.078, 10.368], [0.493, 5.216, 5.157], [6.262, 3.266, 11.962], [6.892, 3.44, 7.018], [6.381, 8.335, 12.567], [9.544, 8.254, 8.114], [1.056, 6.641, 5.783], [9.611, 6.303, 9.859], [9.677, 8.841, 10.72], [0.444, 1.392, 10.897], [3.296, 7.754, 7.762], [2.926, 1.389, 6.636], [8.011, 1.134, 6.897], [1.203, 9.29, 13.193], [4.736, 2.874, 11.401], [10.473, 7.84, 5.6], [5.292, 7.533, 5.865], [9.605, 1.288, 6.869], [10.063, 10.273, 6.487], [5.257, 0.524, 9.558], [0.107, 3.94, 6.149], [7.954, 8.522, 6.01], [10.096, 2.412, 5.761], [5.937, 6.837, 12.091], [8.73, 10.04, 13.61], [7.779, 0.316, 17.611], [1.305, 3.713, 21.554], [8.024, 0.212, 22.936], [6.59, 9.063, 17.669], [4.023, 7.217, 21.361], [2.778, 0.214, 22.946], [5.439, 1.963, 21.836], [5.167, 0.037, 17.594], [1.162, 9.128, 18.006], [0.899, 2.03, 17.775], [9.275, 3.716, 21.35], [5.19, 3.823, 17.62], [9.274, 0.214, 21.354], [4.074, 1.967, 23.312], [5.247, 8.964, 19.702], [4.024, 0.217, 21.358], [0.191, 5.464, 21.836], [3.585, 4.253, 15.028], [3.021, 6.699, 17.385], [7.688, 8.685, 16.034], [9.272, 7.215, 21.351], [1.304, 7.216, 21.556], [0.234, 7.26, 17.919], [9.322, 1.966, 23.31], [6.882, 8.965, 23.36], [6.881, 5.46, 23.365], [3.003, 6.11, 15.45], [5.438, 8.964, 21.838], [0.458, 3.836, 13.814], [-0.189, 3.901, 17.748], [1.631, 1.964, 23.371], [9.244, 7.174, 19.294], [8.945, 0.292, 19.307], [5.265, 5.442, 19.712], [1.632, 8.964, 23.37], [-0.024, 9.051, 19.737], [2.776, 7.214, 22.948], [6.553, 0.214, 21.544], [4.024, 3.721, 21.36], [1.304, 0.214, 21.558], [1.3, 5.266, 16.097], [0.191, 1.963, 21.84], [2.34, 3.419, 18.153], [6.538, 5.373, 17.293], [5.616, 5.867, 15.514], [9.323, 8.96, 23.31], [8.027, 7.21, 22.937], [8.891, 3.787, 19.18], [6.88, 1.961, 23.359], [3.963, 0.034, 19.193], [4.107, 7.125, 19.153], [0.19, 8.963, 21.839], [1.32, 5.416, 18.097], [6.554, 3.714, 21.546], [7.797, 2.028, 19.513], [2.753, 5.539, 19.55], [7.526, 1.243, 15.09], [6.55, 7.212, 21.552], [2.776, 3.714, 22.947], [9.322, 5.461, 23.307], [8.027, 3.711, 22.935], [-0.119, 1.981, 19.611], [-0.222, 0.159, 17.794], [4.073, 5.464, 23.322], [2.281, 0.551, 18.191], [1.63, 5.464, 23.367], [3.994, 3.868, 19.237], [2.795, 8.76, 19.106], [8.212, 5.808, 16.271], [4.075, 8.966, 23.316], [5.436, 5.461, 21.843], [2.704, 7.757, 12.465], [-0.078, 5.436, 19.75], [4.858, 1.939, 19.589], [9.714, 6.067, 14.138], [8.004, 8.797, 19.108], [7.953, 5.646, 18.998], [10.193, 10.31, 12.013], [0.938, 9.305, 15.925], [5.73, 7.23, 17.824], [1.89, 6.147, 13.703], [5.41, 4.509, 13.85], [3.028, 8.238, 14.659], [0.223, 2.048, 15.897], [8.32, 1.754, 12.489], [6.402, 1.973, 17.808], [2.269, 2.662, 14.305], [7.728, 3.784, 14.04], [7.838, 6.996, 14.629], [9.156, 10.465, 15.853], [9.467, 4.098, 15.595]]}, "notes_on_the_results": {"known_limit": "Where our DFT code holds a lanthanide's 4f shell in the core, it uses pslibrary's PAW files with an added f projector. That projector was set by agreement with VASP, so a repeat in VASP isn't wholly independent. "}, "run_times": ["melt and quench of 2 cells with the learned potential PET-MAD, 64 runs (164 atoms): 2,667 to 5,602 s each on 4 vCPUs (AMD EPYC, Intel Xeon).", "r²SCAN relaxation in our DFT code, 127 runs (164 atoms): 112 to 2,844 s each on 16 vCPUs (AMD EPYC, Intel Xeon).", "HSE06 single point in our DFT code, 4 runs (164 atoms): 563 to 2,771 s each on 16 vCPUs (AMD EPYC, Intel Xeon)."]}